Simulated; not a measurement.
{"formula": "Li4BiNiO6", "space_group": "C2", "property": "magnetic ground state among collinear orders", "method": {"name": "r²SCAN+U (U = 2.4 eV on Ni)", "program": "dft", "known_error": "On oxides and halides with a U in our tests, it told rightly whether a magnet has a net moment or is an antiferromagnet in 158 of 184, missed measured ordered moments by 0.3 μB on average, and gave an order to 10 of 11 that really have none. Its competing phases and elements may have used any of our builds. Put on one zero, their energies agreed within 0.13 meV per atom in nine of ten, but about one magnetic run in fifty ended in another state."}, "notes": ["The moments are spins alone, and a site's is that within a sphere whose radius is about 0.4 of its atom's shortest bond.", "A label such as O1 counts that element's sites, in the structure's order.", "The values with spin–orbit coupling rest on a further run, with no atom moved and the spins started along c. All the others leave it out.", "In our tests on oxides, the gap in r²SCAN with a U missed measured ones by 0.5 eV on average, and was about as often too wide as too narrow."], "caution": "Some of these results are doubtful; see the notes after them.", "values": {"magnetic_order": "antiferromagnetic", "kind_of_order_is_decided_in_this_method": false, "net_moment_μB_per_formula_unit": 0.0, "site_moments_μB": {"Ni": [0.98, -0.98], "O1": [0.07, -0.07], "O2": [0.03, -0.03], "O3": [0.04, -0.04]}, "with_spin_orbit": {"sizes_of_spin_moments_μB": {"Ni": 0.98}}, "without_it_on_the_same_k_points": {"sizes_of_spin_moments_μB": {"Ni": 0.98}}, "list_of_orders": [{"order": "the ground state's order (spins opposed in none of the Ni–Ni pairs at 5.10 Å, all at 5.13 Å and half at 5.24 Å)", "energy_meV_per_magnetic_atom": -1.0}, {"order": "spins opposed in all of the Ni–Ni pairs at 5.10 Å, none at 5.13 Å and all at 5.24 Å", "energy_meV_per_magnetic_atom": -0.9}, {"order": "spins opposed in all of the Ni–Ni pairs at 5.10 Å, none at 5.13 Å and none at 5.24 Å", "energy_meV_per_magnetic_atom": -0.4}, {"order": "spins opposed in all of the Ni–Ni pairs at 5.10 Å, all at 5.13 Å and half at 5.24 Å", "energy_meV_per_magnetic_atom": -0.2}, {"order": "parallel spins", "energy_meV_per_magnetic_atom": 0}]}, "structure": {"cell": {"a": 5.133, "b": 9.134, "c": 5.103, "beta": 107.76}, "sites": [["Li", "2a", 0, 0, 0], ["Li", "2a", 0, 0.3136, 0], ["Li", "2a", 0, 0.6878, 0], ["Li", "2b", 0, 0.1636, 0.5], ["Bi", "2b", 0, 0.4997, 0.5], ["Ni", "2b", 0, 0.8293, 0.5], ["O", "4c", 0.2313, 0.8321, 0.277], ["O", "4c", 0.2328, 0.6664, 0.7418], ["O", "4c", 0.2428, 0.9802, 0.7416]], "relaxed_in": "r²SCAN+U (U = 2.4 eV on Ni)", "starting_structure": "a calculated one from the Open Quantum Materials Database"}, "ground_state": {"method": "r²SCAN+U", "program": "dft", "energy_above_hull_meV_per_atom": 6}, "notes_on_the_results": {"notes": ["By their coarse meshes of k-points, the list's energies can be several meV off.", "The magnetic order is undecided, since the lowest states are too close to rank with confidence. One of them has a net moment of 1.0 μB per formula unit, and the values are for another. Spins are parallel out to 5.10 Å, and opposed in all of the Ni–Ni pairs at 5.13 Å and in half at 5.24 Å. The spins form alternating (110) layers, 4.3 Å apart.", "This is the lowest state found from seven collinear starts. The list's distances and energies, per Ni, are from rougher runs with fewer k-points, on the structure relaxed from parallel spins. With the full k-points, and relaxed only where that promised a gain, this state lies 1.0 meV per Ni below parallel spins. Relaxing this order promised next to no gain, so its structure is the one to which the parallel start relaxed. The gap depends on the order: in r²SCAN+U and on the same k-points, another state, with a net moment of 1.0 μB per formula unit, has a gap that is 0.26 eV narrower. The list leaves out further states, from +1.2 up.", "The electrons with a U may settle in several states, and this is the lowest that a search found in this cell."]}}